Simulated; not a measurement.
{"formula": "CaNi6Al12", "space_group": "R-3m", "property": "electric field gradients and quadrupole couplings", "method": {"name": "r²SCAN", "program": "our DFT code", "known_error": "In our tests on 74 crystals, 83 quadrupole couplings of various elements lay typically 10% from the measured ones, and within 25% four times in five, though small ones can be far off."}, "notes": ["The gradients are for atoms at rest. Vzz is the tensor's principal value of largest size. A coupling is the size of eQVzz/h, for the isotope's tabulated quadrupole moment Q (Stone, IAEA, INDC(NDS)-0833, 2021). A site's number counts its element's sites in the structure's order.", "The gradient at Ni is less sure than the known error says. In our repeats of gradients over 0.3 × 10²¹ V/m² that passed our other checks, our DFT code's and VASP's sizes differed by over a quarter at 17 of 48 sites of Ni and 12 of 44 of Ir, against 4% of all others."], "caution": "Some of these results are doubtful; see the notes after them.", "structure": {"cell": {"a": 10.92, "c": 8.291}, "sites": [["Ca", "3a", 0, 0, 0], ["Ni", "18h", 0.1406, 0.8594, 0.5864], ["Al", "18g", 0.3798, 0, 0.5], ["Al", "18h", 0.0876, 0.9124, 0.3293]], "relaxed_in": "r²SCAN", "starting_structure": "a calculated one from the Alexandria database"}, "values": {"sites": {"Ca": {"Vzz_1e21_V_per_m2": -0.77, "asymmetry": 0.0, "isotope": "43Ca", "quadrupole_coupling_size_MHz": 0.76, "highest_NQR_line_MHz": 0.163}, "Ni": {"Vzz_1e21_V_per_m2": 1.07, "asymmetry": 0.67, "isotope": "61Ni", "quadrupole_coupling_size_MHz": 4.2, "highest_NQR_line_MHz": 2.25}, "Al1": {"Vzz_1e21_V_per_m2": 1.58, "asymmetry": 0.75, "Vzz_axis": "at 53° to its shortest bond (to Ni)", "isotope": "27Al", "quadrupole_coupling_size_MHz": 5.61, "highest_NQR_line_MHz": 1.54}, "Al2": {"Vzz_1e21_V_per_m2": 1.91, "asymmetry": 0.84, "Vzz_axis": "at right angles to c", "isotope": "27Al", "quadrupole_coupling_size_MHz": 6.78, "highest_NQR_line_MHz": 1.84}}}, "ground_state": {"method": "r²SCAN", "program": "our DFT code", "energy_above_hull_meV_per_atom": 116, "magnetic_order": "none"}, "notes_on_the_results": {"notes": ["By Löwdin's projections, Al1's p orbital along the axis of Vzz holds 0.73 electrons, and the two across it 0.78 each on average; Al2's p orbital along the axis of Vzz holds 0.68 electrons, and the two across it 0.80 each on average. These counts move charge from anions to cations, so they compare only between sites with like neighbours, and to about 0.03 electron. In our tests an imbalance of under 0.2 electron followed the gradient poorly.", "At Ca and Ni, a coarser mesh of k-points may change the gradient by up to a quarter, or by 0.04 × 10²¹ V/m² where it is small.", "Where the asymmetry is near 1, Vzz's sign and axis say little.", "The remaining notes are on the crystal's structure and ground state.", "The ground state's bands, in r²SCAN, touch or overlap only slightly, and that functional can close a real gap."]}, "run_times": {"this_property": ["Our DFT code, r²SCAN single point with electric field gradients, 2 runs (19 atoms): 10 s (800 k-points) and 12 s (7×7×7 k-mesh) on 16 vCPUs.", "Our DFT code, r²SCAN single point (19 atoms, 7×7×7 k-mesh): 16 s on 16 vCPUs (Intel Xeon).", "Together these used 10 vCPU-minutes."]}}